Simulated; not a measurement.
{"formula": "OsGa2", "space_group": "Fddd", "property": "electric field gradients and quadrupole couplings", "method": {"name": "r²SCAN", "program": "dft", "known_error": "These runs use's own PAW data, which differ from the ground state's."}, "notes": ["The gradients are for atoms at rest. Vzz is the tensor's principal value of largest size. A coupling is the size of eQVzz/h, for the isotope's tabulated quadrupole moment Q (Stone, IAEA, INDC(NDS)-0833, 2021).", "Spin–orbit coupling is left out, which can move the gradients at and beside Os. In our tests it moved some heavy elements' by next to nothing, and Bi's in Bi₂Se₃ by over half.", "We haven't compared a gradient at Os with measurement, so the known error doesn't cover it.", "The remaining notes are on the crystal's structure and ground state.", "In an intermetallic compound, boride, carbide or silicide of a transition metal, the gap in r²SCAN can be too wide as well as too narrow."], "caution": "The crystal's structure or ground state is in some doubt; see the notes after the results.", "values": {"sites": {"Os": {"Vzz_1e21_V_per_m2": -10.5, "asymmetry": 0.01, "Vzz_axis": "along a", "isotope": "189Os", "quadrupole_coupling_size_MHz": 217, "highest_NQR_line_MHz": 109}, "Ga": {"Vzz_1e21_V_per_m2": -7.95, "asymmetry": 0.0, "isotope": "69Ga", "quadrupole_coupling_size_MHz": 32.9, "highest_NQR_line_MHz": 16.4}}}, "structure": {"origin_choice": 2, "cell": {"a": 4.718, "b": 8.256, "c": 8.706}, "sites": [["Os", "8a", 0.125, 0.125, 0.125], ["Ga", "16f", 0.125, 0.4577, 0.125]], "relaxed_in": "r²SCAN", "starting_structure": "a calculated one from the Materials Project"}, "ground_state": {"method": "r²SCAN", "program": "dft", "energy_above_hull_meV_per_atom": 60, "magnetic_order": "none"}, "notes_on_the_results": {"notes": ["By Löwdin's projections in the DFT code, Os's d orbitals hold 7.23 electrons, and dxy + dx²−y² − (dxz + dyz)/2 − dz² is −0.02, with z along the axis of Vzz. These counts move charge from anions to cations, so they compare only between sites with like neighbours, and to about 0.03 electron. A positive imbalance makes Vzz more positive, but uneven p orbitals, which aren't counted, often outweigh it.", "The remaining notes are on the crystal's structure and ground state.", "Learned potentials relaxed some other structures of this formula and put them higher, and DFT didn't calculate them, so one may still be lower."]}, "run_times": {"this_property": ["r²SCAN single point with electric field gradients (6 atoms, 8×8×8 k-mesh): 18 s on 4 vCPUs (Intel Xeon).", "r²SCAN single point (6 atoms, 8×8×8 k-mesh): 14 s on 4 vCPUs (AMD EPYC).", "Together these used 2.1 vCPU-minutes."]}}